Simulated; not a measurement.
{"formula": "Ta3VSe8", "space_group": "R-3m", "property": "one free layer's structure and bands, and the energy to peel it off the crystal", "method": {"name": "r²SCAN+rVV10", "program": "dft", "known_error": "Layers with moments or a Hubbard U are all but untested against measurement, and in our tests of r²SCAN+rVV10 on others its exfoliation energies lay within the wide scatter of measurements for three crystals and 35% under the one measurement for a fourth, and of gapless layers only graphene has been compared, whose work function it put 0.3 eV too low."}, "notes": ["The layer's values leave out spin–orbit coupling.", "The free layer keeps the order of spins that it has within the crystal, and no other was tried.", "r²SCAN can give a metal moments that the real one lacks, so the layer's may be false, and so may the bands that it has with them.", "The shortest contact between the crystal's layers is Se–Se.", "The layer was relaxed with about 14 Å of vacuum between its images, keeping its symmetry, and wasn't tested for distortions or unstable vibrations. Its cell is converged to about 0.3% by its stress, with any steps made between relaxations in fixed cells.", "The space group and the ground state are the bulk crystal's, as are the sizes of the errors in the later notes, though their warnings about the method hold for the layer too.", "The remaining notes are on the crystal's structure and ground state.", "Without a U, r²SCAN+rVV10 can turn an insulating sulfide or selenide with moments into a metal, as r²SCAN did GaV₄S₈ in our tests, though most such metals had no gap in HSE06 either.", "r²SCAN+rVV10 can give a metal moments that are too large, or that the real one lacks, and can choose the wrong order."], "caution": "Some of these results are doubtful; see the notes after them.", "values": {"exfoliation_energy_meV_per_Å2": 21.2, "exfoliation_energy_meV_per_atom": 75, "exfoliation_energy_from_a_better_stacking_meV_per_Å2": 22.9, "layer_band_gap_eV": 0.0, "layer_states_at_fermi_level_per_eV_per_atom": 0.33, "layer_work_function_eV": 5.12, "layer_magnetic_order": "antiferromagnetic", "layer_thickness_between_outermost_nuclei_Å": 3.25, "layer_strain_when_freed_percent": 0.0, "layer_spacing_in_the_crystal_Å": 6.38, "shortest_contact_between_layers_Å": 3.75}, "structure": {"free_layer": {"layer_group_in_its_standard_setting": "p-3m1", "cell": {"a": 7.008, "b": 12.13, "gamma": 90.0}, "columns": ["element", "x", "y", "height_Å", "moment_within_its_sphere_μB"], "atoms": [["Ta", 0.0, 0.5, 0.0, -0.04], ["Ta", 0.25, 0.25, 0.0, 0.0], ["Ta", 0.25, 0.75, 0.0, 0.0], ["Ta", 0.5, 0.0, 0.0, 0.04], ["Ta", 0.75, 0.25, 0.0, 0.0], ["Ta", 0.75, 0.75, 0.0, 0.0], ["V", 0.0, 0.0, 0.0, 1.87], ["V", 0.5, 0.5, 0.0, -1.87], ["Se", 0.0, 0.6666, -1.623, 0.0], ["Se", 0.5, 0.1666, -1.623, 0.0], ["Se", 0.0, 0.1655, -1.586, -0.01], ["Se", 0.2479, 0.9174, -1.586, -0.02], ["Se", 0.252, 0.4174, -1.586, 0.02], ["Se", 0.5, 0.6655, -1.586, 0.01], ["Se", 0.748, 0.4174, -1.586, 0.02], ["Se", 0.752, 0.9174, -1.586, -0.02], ["Se", 0.0, 0.8345, 1.586, -0.01], ["Se", 0.2479, 0.0826, 1.586, -0.02], ["Se", 0.252, 0.5826, 1.586, 0.02], ["Se", 0.5, 0.3345, 1.586, 0.01], ["Se", 0.748, 0.5826, 1.586, 0.02], ["Se", 0.752, 0.0826, 1.586, -0.02], ["Se", 0.0, 0.3334, 1.623, 0.0], ["Se", 0.5, 0.8334, 1.623, 0.0]], "relaxed_in": "r²SCAN+rVV10"}, "bulk_crystal": {"cell": {"a": 7.005, "c": 19.15}, "sites": [["Ta", "9d", 0.5, 0, 0.5], ["V", "3b", 0, 0, 0.5], ["Se", "6c", 0, 0, 0.2514], ["Se", "18h", 0.1654, 0.8346, 0.5829]], "relaxed_in": "r²SCAN+rVV10", "starting_structure": "a calculated one from the Alexandria database"}}, "ground_state": {"method": "r²SCAN+rVV10", "program": "dft", "energy_above_hull_meV_per_atom": 11, "magnetic_order": "antiferromagnetic"}, "notes_on_the_results": {"notes": ["By an estimate from runs of rigid layers, the crystal would gain 1.7 meV/Å² by sliding its layers to another stacking.", "The cell given is the layer's magnetic one, with 2 times the area of its chemical cell.", "The remaining notes are on the crystal's structure and ground state.", "The crystal's relaxation began in space group C2/m with 12 atoms in the primitive cell, and ended within 0.03 Å of the higher symmetry of space group R-3m.", "A non-collinear magnetic order, of which none was calculated, is likely to be lower."]}, "run_times": {"this_property": ["r²SCAN+rVV10 single point, 11 runs (24 atoms, spin-polarised): from 48 s (40 k-points, cell with vacuum) to 4.0 min (440 k-points) on 16 vCPUs (AMD EPYC), summing to 35 min.", "r²SCAN+rVV10 relaxation in a fixed cell, 3 runs (24 atoms, 40 k-points, spin-polarised, cell with vacuum, 4 steps): 51 to 97 s each on 16 vCPUs (AMD EPYC), summing to 3.5 min.", "r²SCAN+rVV10 single point with band energies (24 atoms, 40 k-points, bands at 68 k-points, spin-polarised, cell with vacuum): 3.0 min on 16 vCPUs (AMD EPYC).", "Together these used 11 vCPU-hours."]}}